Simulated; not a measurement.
{"formula": "C19H14F2O5", "space_group": "P-1", "property": "relaxed structure and formation energy", "method": {"name": "r²SCAN+rVV10", "program": "dft", "known_error": "On molecular and organic crystals with hydrogen in our tests, none with a Hubbard U, it put 14 formation energies 0.1 eV per atom below their measured enthalpies, and made volumes 5% too small, on average. Its competing phases and elements may have used any of our builds. Put on one zero, their energies agreed within 0.13 meV per atom in nine of ten, but about one magnetic run in fifty ended in another state."}, "notes": ["DFT took every step of the relaxation. No distortion of lower symmetry was looked for, except any that an order of spins or orbitals brings, so the crystal may be unstable against one.", "The hull is built from a list of measured and predicted phases of these elements, in the same method. Most of those were relaxed by a learned potential and then loosely by DFT, which in a few left the potential's cell as it was.", "The formation energy leaves out zero-point energy, which matters with so much hydrogen.", "The cohesive energy is relative to free atoms, and not to free molecules.", "An organic compound can lie far above the hull and still keep, since its bonds change only over high barriers.", "The groups are judged by their atoms' distances, and leave out bonds to metals.", "A label such as C1 counts that element's sites, in the structure's order.", "The formation energy is relative to graphite, H₂ molecules, O₂ molecules and F₂ molecules.", "Our list of phases has no other structure of this formula, so none was compared.", "In a crystal of molecules, the gap in r²SCAN+rVV10 was typically 35 to 45% narrower than by G₀W₀ in our tests."], "caution": "Some of these results are doubtful; see the notes after them.", "values": {"formation_energy_eV_per_atom": -0.312, "energy_above_hull_meV_per_atom": 286, "cohesive_energy_eV_per_atom": 5.19, "band_gap_eV": 2.84, "gap_is_direct": true, "least_direct_gap_eV": 2.84, "density_g_per_cm3": 1.58, "volume_Å3_per_atom": 9.47, "magnetic_order": "none", "covalent_groups_of_non_metals_per_formula_unit": {"C19H14F2O5": 1}, "dimensions_of_bonding": 0, "is_polar": false, "nearest_neighbours_Å": {"C–H": 1.08, "C–O": 1.21, "C–C": 1.37, "C–F": 1.37}, "neighbours": {"C1, C5, C7, C8, C9, C12 and C14": "1 H at 1.08 to 1.09 Å and 2 C at 1.37 to 1.41 Å (C–C–C 113 to 121°)", "C2, C4 and C6": "3 C at 1.37 to 1.47 Å", "C3, C10, C11 and C17": "1 O at 1.36 to 1.37 Å and 2 C at 1.37 to 1.48 Å", "C13": "3 H at 1.09 Å and 1 C at 1.50 Å", "C15": "2 H at 1.09 Å (112° apart) and 2 O at 1.43 and 1.44 Å (O–C–O 107°)", "C16": "2 H at 1.09 Å (109° apart), 1 O at 1.46 Å and 1 C at 1.50 Å (O–C–C 107°)", "C18": "2 O at 1.21 and 1.32 Å (127° apart) and 1 C at 1.54 Å", "C19": "2 F at 1.37 and 1.38 Å and 2 C at 1.48 and 1.54 Å", "H1, H2, H3, H4, H5, H6, H7, H8, H9, H10, H11, H12, H13 and H14": "1 C at 1.08 to 1.09 Å", "O1, O2, O3 and O4": "2 C at 1.32 to 1.46 Å (106 to 116° apart)", "O5": "1 C at 1.21 Å", "F1 and F2": "1 C at 1.37 to 1.38 Å"}, "lowest_mixture_of_other_formulas": [{"formula": "C", "share_of_atoms": 0.463}, {"formula": "(H3O)F", "space_group": "Pnma", "share_of_atoms": 0.25, "formation_energy_eV_per_atom": -1.363, "structure_is_from": "the Materials Project"}, {"formula": "H2O", "space_group": "R-3", "share_of_atoms": 0.225, "formation_energy_eV_per_atom": -1.067, "structure_is_from": "the Materials Project"}, {"formula": "CH4", "space_group": "I-43m", "share_of_atoms": 0.062, "formation_energy_eV_per_atom": -0.258, "structure_is_from": "the Materials Project"}], "energy_above_that_mixture_meV_per_atom": 286}, "structure": {"cell": {"a": 7.231, "b": 7.106, "c": 15.838, "alpha": 80.6, "beta": 90.21, "gamma": 71.02}, "sites": [["C", "2i", 0.0128, -0.005, 0.317], ["C", "2i", 0.0014, 0.829, 0.7406], ["C", "2i", 0.0193, 0.7205, 0.0794], ["C", "2i", 0.0275, 0.2186, 0.0952], ["C", "2i", 0.0923, 0.9956, 0.6097], ["C", "2i", 0.1098, 0.1573, 0.182], ["C", "2i", 0.127, 0.6437, 0.7247], ["C", "2i", 0.1697, 0.1827, 0.9542], ["C", "2i", 0.1647, 0.6832, 0.9416], ["C", "2i", 0.185, 0.1582, 0.0432], ["C", "2i", 0.1798, 0.6537, 0.0292], ["C", "2i", 0.213, 0.8102, 0.5929], ["C", "2i", 0.2222, 0.4669, 0.4229], ["C", "2i", 0.2311, 0.6344, 0.651], ["C", "2i", 0.2906, 0.5908, 0.1659], ["C", "2i", 0.2892, 0.2426, 0.4245], ["C", "2i", 0.3077, 0.0719, 0.1759], ["C", "2i", 0.4333, 0.0167, 0.3312], ["C", "2i", 0.4806, 0.0049, 0.2371], ["H", "2i", 0.1046, 0.8506, 0.3032], ["H", "2i", 0.0788, 0.1338, 0.5656], ["H", "2i", 0.1004, 0.5441, 0.3752], ["H", "2i", 0.1382, 0.5067, 0.769], ["H", "2i", 0.1728, 0.4974, 0.4859], ["H", "2i", 0.1701, 0.1802, 0.4346], ["H", "2i", 0.2938, 0.1319, 0.9161], ["H", "2i", 0.2907, 0.6327, 0.9043], ["H", "2i", 0.2916, 0.8032, 0.5346], ["H", "2i", 0.3255, 0.4887, 0.6391], ["H", "2i", 0.341, 0.5284, 0.4087], ["H", "2i", 0.3452, 0.4519, 0.2126], ["H", "2i", 0.3462, 0.7082, 0.181], ["H", "2i", 0.4082, 0.1611, 0.4727], ["O", "2i", 0.0804, 0.6655, 0.164], ["O", "2i", 0.3438, 0.5508, 0.0824], ["O", "2i", 0.3588, 0.2073, 0.3403], ["O", "2i", 0.3561, 0.0699, 0.0921], ["O", "2i", 0.4626, 0.8694, 0.3862], ["F", "2i", 0.4001, 0.8811, 0.7864], ["F", "2i", 0.4044, 0.1897, 0.7662]], "relaxed_in": "r²SCAN+rVV10", "before_relaxation": {"source": "a measured one from the Crystallography Open Database", "space_group": "P-1", "cell": {"a": 7.473, "b": 7.51, "c": 15.983, "alpha": 80.7, "beta": 89.55, "gamma": 68.08}, "sites": [["C", "2i", 0.0018, 0.0119, 0.3155], ["C", "2i", 0.0096, 0.8239, 0.7414], ["C", "2i", 0.0189, 0.7239, 0.0769], ["C", "2i", 0.0224, 0.2149, 0.0953], ["C", "2i", 0.1002, 0.9722, 0.6121], ["C", "2i", 0.1026, 0.1584, 0.1817], ["C", "2i", 0.1311, 0.6431, 0.7257], ["C", "2i", 0.1659, 0.1958, 0.9563], ["C", "2i", 0.167, 0.7028, 0.9414], ["C", "2i", 0.1787, 0.1682, 0.0443], ["C", "2i", 0.1796, 0.6748, 0.0277], ["C", "2i", 0.217, 0.7923, 0.5959], ["C", "2i", 0.2182, 0.473, 0.4152], ["C", "2i", 0.2338, 0.6278, 0.6527], ["C", "2i", 0.2822, 0.5952, 0.1631], ["C", "2i", 0.2836, 0.2583, 0.4207], ["C", "2i", 0.2965, 0.0858, 0.1759], ["C", "2i", 0.4197, 0.0294, 0.3303], ["C", "2i", 0.4656, 0.0096, 0.2377], ["H", "2i", 0.0794, 0.8893, 0.3047], ["H", "2i", 0.09, 0.0837, 0.5741], ["H", "2i", 0.1159, 0.5369, 0.3719], ["H", "2i", 0.1438, 0.5315, 0.7642], ["H", "2i", 0.1721, 0.5077, 0.4689], ["H", "2i", 0.1784, 0.2156, 0.4361], ["H", "2i", 0.273, 0.1626, 0.9234], ["H", "2i", 0.2753, 0.67, 0.9092], ["H", "2i", 0.2845, 0.7816, 0.5467], ["H", "2i", 0.3142, 0.5059, 0.6422], ["H", "2i", 0.3244, 0.5129, 0.4015], ["H", "2i", 0.3275, 0.4621, 0.1933], ["H", "2i", 0.3359, 0.6681, 0.193], ["H", "2i", 0.3892, 0.192, 0.4633], ["O", "2i", 0.0793, 0.6782, 0.1613], ["O", "2i", 0.345, 0.5973, 0.0806], ["O", "2i", 0.347, 0.2145, 0.3374], ["O", "2i", 0.3486, 0.0889, 0.0931], ["O", "2i", 0.4491, 0.8928, 0.3855], ["F", "2i", 0.4107, 0.899, 0.7859], ["F", "2i", 0.4316, 0.1815, 0.7647]]}}, "measured": ["Measured at an unlisted temperature: a = 7.473 Å, b = 7.510 Å, c = 15.983 Å, α = 80.70°, β = 89.55° and γ = 68.08° (Belhomme et al., The Journal of organic chemistry, 2014; COD 4029678). The relaxed volume is 7.6% smaller. In the measured cell, the relaxed fractional coordinates put the farthest atom 0.36 Å from its measured place."], "notes_on_the_results": {"notes": ["Its volume ends 8% smaller than in the measured structure from which it began. The calculation leaves out thermal and zero-point expansion.", "The strongest bonds, judged by their lengths, form separate C₁₉H₁₄O₅F₂ groups, and the shortest contact between those is H–H at 2.19 Å. Between atoms other than H it is C–F at 3.12 Å.", "Started from a learned potential's guess instead, DFT ends with 66 of the 80 atoms over 0.15 Å from the places that are given, by up to 1.21 Å for H, in a cell that is strained by up to 6%. That is 48 meV lower for all 80 atoms together, though on another k-mesh.", "No moments survive from a start with parallel spins.", "The band gap is direct, at the zone-boundary point k = (0.5, 0.5, 0). The valence bands are as high at a point near k = (0.33, 0.17, 0.42), to within 0.01 eV. Here k is in the reciprocal axes of the conventional cell."]}, "run_times": {"relaxation_and_ground_state": ["The learned potential PET-MAD, first guess at the structure, which DFT may not use (80 atoms): 96 s on 4 vCPUs (AMD EPYC).", "r²SCAN+rVV10 single point, 2 runs (80 atoms, 18 k-points, spin-polarised): 24 to 33 s each on 16 vCPUs (Intel Xeon).", "r²SCAN+rVV10 relaxation, 7 runs (80 atoms): from 14 s (60 k-points, 2 steps) to 80 s (12 k-points, 20 steps) on 16 vCPUs, summing to 4.3 min.", "r²SCAN+rVV10 single point with band energies, 2 runs (80 atoms, 16 k-points): 18 s (bands at 56 k-points) and 26 s (bands at 38 k-points) on 16 vCPUs.", "Together these used 1.7 vCPU-hours."]}}